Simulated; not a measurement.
{"formula": "Ba2LaSnS5", "space_group": "Cmc2_1", "property": "phonon spectrum", "method": {"name": "harmonic phonons by finite displacements in r²SCAN+rVV10", "program": "Our DFT code for the forces and phonopy 4.13 for the interpolation, with our own scripts for the force constants and sums", "known_error": "In our tests of r²SCAN, 11 of 136 crystals with a measured structure had an imaginary mode, and in 7 crystals whose lowest mode was at 20i to 73i cm⁻¹, VASP's lay within 9 cm⁻¹ of it."}, "notes": ["The force constants are from frozen waves at 6 distinct wavevectors, on a superlattice that is at least 9 Å across.", "The electrons are smeared by 0.15 eV, which weakens any anomaly that comes from the Fermi surface.", "The zone's boundary is listed only where a wave doubles the cell.", "In a metal an imaginary mode can depend on the functional: in our test on a compound without moments, one of about 70i cm⁻¹ in r²SCAN was a real 75 in PBEsol.", "The k-points can move a metal's low modes far: in our tests a denser mesh raised one by half in one metal, and made a large imaginary one real in another.", "The dispersion's lines are in the reciprocal axes of the conventional cell, and run from Γ up to the wave that doubles the primitive cell. A point with * is interpolated, which is least sure for the lowest branches, and can make a real mode imaginary. On a superlattice under 10 Å across, a low mode with * can be off by half or more, as one was in our test of HfVGe.", "A negative frequency is an imaginary one.", "Wavevectors q are in the reciprocal axes of the conventional cell. After ≡ comes the shortest equivalent one.", "The values leave out spin–orbit coupling."], "caution": "Some of these results are doubtful; see the notes after them.", "structure": {"cell": {"a": 4.508, "b": 17.993, "c": 12.454}, "sites": [["Ba", "4a", 0, 0.1125, 0], ["Ba", "4a", 0, 0.128, 0.3709], ["La", "4a", 0, 0.2121, 0.668], ["Sn", "4a", 0, 0.4561, 0.2331], ["S", "4a", 0, 0.0448, 0.6473], ["S", "4a", 0, 0.2898, 0.0215], ["S", "4a", 0, 0.3198, 0.3167], ["S", "4a", 0, 0.365, 0.6831], ["S", "4a", 0, 0.4952, 0.9155]], "relaxed_in": "r²SCAN+rVV10", "starting_structure": "a calculated one from the Alexandria database"}, "values": {"has_imaginary_modes": true, "most_imaginary_frequency_cm-1": -233, "most_imaginary_at": "q = (1/2, 1/2, 0)", "highest_frequency_cm-1": 332, "optical_frequencies_at_gamma_cm-1": [38, 43, 45, 52, 56, 62, 63, 67, 68, 68, 74, 75, 78, 79, 82, 89, 91, 93, 102, 118, 123, 151, 152, 153, 157, 162, 163, 166, 166, 170, 170, 175, 175, 176, 181, 188, 194, 196, 205, 218, 220, 234, 238, 242, 250, 268, 269, 294, 295, 321, 324], "frequencies_at_zone_boundary_cm-1": {"q = (1/2, 1/2, 0)": [-233, -230, -37, 35, 48, 50, 60, 62, 64, 70, 71, 72, 75, 79, 80, 81, 86, 88, 94, 98, 99, 104, 108, 112, 132, 132, 152, 153, 160, 160, 164, 169, 172, 174, 176, 178, 183, 185, 196, 198, 200, 203, 210, 219, 220, 220, 230, 237, 239, 241, 268, 268, 322, 325], "q = (1/2, 1/2, 1/2)": [-232, -232, 8, 8, 49, 49, 66, 66, 67, 67, 71, 71, 73, 73, 84, 84, 87, 87, 91, 91, 102, 102, 115, 115, 130, 130, 153, 153, 161, 161, 165, 165, 175, 175, 177, 177, 184, 184, 193, 193, 201, 201, 218, 218, 220, 220, 236, 236, 238, 238, 267, 267, 324, 324], "q = (0, 0, 1/2)": [26, 26, 31, 31, 42, 42, 47, 47, 66, 66, 68, 68, 71, 71, 75, 75, 77, 77, 87, 87, 102, 102, 120, 120, 152, 152, 156, 156, 162, 162, 165, 165, 168, 168, 172, 172, 187, 187, 192, 192, 204, 204, 219, 219, 237, 237, 245, 245, 269, 269, 294, 294, 322, 322], "q = (1, 0, 0) ≡ (0, 1, 0)": [27, 29, 38, 41, 42, 46, 55, 57, 58, 60, 60, 68, 69, 72, 74, 78, 79, 80, 93, 93, 104, 104, 115, 118, 152, 152, 157, 158, 161, 162, 164, 167, 170, 171, 174, 174, 185, 188, 194, 199, 208, 209, 224, 226, 230, 242, 252, 253, 262, 262, 294, 295, 319, 319], "q = (1, 0, 1/2) ≡ (0, 1, 1/2)": [31, 31, 41, 41, 47, 47, 51, 51, 54, 54, 71, 71, 72, 72, 77, 77, 79, 79, 87, 87, 104, 104, 117, 117, 152, 152, 157, 157, 162, 162, 166, 166, 171, 171, 174, 174, 190, 190, 192, 192, 208, 208, 225, 225, 237, 237, 253, 253, 262, 262, 294, 294, 319, 319]}, "dispersion_cm-1": {"(ζ, 0, 0)": {"ζ = 0": [0, 0, 0, 38, 43, 45, 52, 56, 62, 63, 67, 68, 68, 74, 75, 78, 79, 82, 89, 91, 93, 102, 118, 123, 151, 152, 153, 157, 162, 163, 166, 166, 170, 170, 175, 175, 176, 181, 188, 195, 196, 205, 218, 220, 234, 238, 242, 250, 268, 269, 294, 295, 321, 324], "ζ = 1/2*": [-233, -230, -39, 33, 46, 49, 60, 64, 65, 70, 70, 72, 76, 78, 80, 83, 86, 90, 94, 95, 102, 104, 107, 111, 131, 133, 150, 156, 160, 162, 162, 169, 173, 174, 176, 177, 184, 186, 193, 199, 202, 202, 211, 219, 220, 220, 231, 236, 238, 242, 267, 269, 322, 325], "ζ = 1": [27, 29, 38, 41, 42, 46, 55, 57, 58, 60, 60, 68, 69, 72, 74, 78, 79, 80, 93, 93, 104, 104, 115, 118, 152, 152, 157, 158, 161, 162, 164, 167, 170, 171, 174, 174, 185, 188, 194, 199, 208, 209, 224, 226, 230, 242, 252, 253, 262, 262, 294, 295, 319, 319]}, "(0, ζ, 0)": {"ζ = 0": [0, 0, 0, 38, 43, 45, 52, 56, 62, 63, 67, 68, 68, 74, 75, 78, 79, 82, 89, 91, 93, 102, 118, 123, 151, 152, 153, 157, 162, 163, 166, 166, 170, 170, 175, 175, 176, 181, 188, 195, 196, 205, 218, 220, 234, 238, 242, 250, 268, 269, 294, 295, 321, 324], "ζ = 1/2*": [18, 22, 31, 34, 39, 48, 54, 56, 59, 59, 67, 70, 70, 73, 77, 78, 79, 82, 86, 94, 99, 103, 116, 122, 151, 153, 156, 158, 161, 162, 163, 166, 170, 171, 175, 175, 181, 188, 194, 196, 199, 210, 216, 224, 231, 232, 248, 253, 265, 270, 294, 295, 320, 322], "ζ = 1": [27, 29, 38, 41, 42, 46, 55, 57, 58, 60, 60, 68, 69, 72, 74, 78, 79, 80, 93, 93, 104, 104, 115, 118, 152, 152, 157, 158, 161, 162, 164, 167, 170, 171, 174, 174, 185, 188, 194, 199, 208, 209, 224, 226, 230, 242, 252, 253, 262, 262, 294, 295, 319, 319]}, "(0, 0, ζ)": {"ζ = 0": [0, 0, 0, 38, 43, 45, 52, 56, 62, 63, 67, 68, 68, 74, 75, 78, 79, 82, 89, 91, 93, 102, 118, 123, 151, 152, 153, 157, 162, 163, 166, 166, 170, 170, 175, 175, 176, 181, 188, 195, 196, 205, 218, 220, 234, 238, 242, 250, 268, 269, 294, 295, 321, 324], "ζ = 1/4*": [14, 16, 21, 36, 44, 45, 46, 57, 62, 64, 66, 68, 69, 73, 76, 78, 78, 80, 87, 88, 98, 104, 118, 122, 151, 153, 153, 158, 162, 163, 165, 166, 167, 170, 172, 174, 184, 184, 190, 194, 199, 205, 218, 220, 234, 241, 241, 249, 268, 269, 294, 295, 321, 324], "ζ = 1/2": [26, 26, 31, 31, 42, 42, 47, 47, 66, 66, 68, 68, 71, 71, 75, 75, 77, 77, 87, 87, 102, 102, 120, 120, 152, 152, 156, 156, 162, 162, 165, 165, 168, 168, 172, 172, 187, 187, 192, 192, 204, 204, 219, 219, 237, 237, 245, 245, 269, 269, 294, 294, 322, 322]}}, "density_of_states": {"bin_width_cm-1": 20, "percent_of_modes": [1, 3, 6, 14, 10, 7, 2, 6, 13, 8, 7, 7, 3, 4, 1, 0, 4], "percent_imaginary": 3.7}, "mean_frequency_cm-1": null, "zero_point_energy_meV_per_atom": null, "vibrational_entropy_J_per_K_mol_atoms": null, "isochoric_heat_capacity_J_per_K_mol_atoms": null}, "ground_state": {"method": "r²SCAN+rVV10", "program": "our DFT code", "energy_above_hull_meV_per_atom": 56, "magnetic_order": "none"}, "notes_on_the_results": {"notes": ["The imaginary modes weren't calculated again with more k-points, although too few can make one where the bands are steep.", "There are imaginary modes at 2 of the 6 wavevectors that were calculated. The lowest calculated mode is 233i cm⁻¹ at q = (1/2, 1/2, 0). It has 97% of its kinetic energy on S, and moves the atoms mostly along a. S moves furthest. So the crystal, as calculated, would distort at 0 K, unless zero-point motion prevents it. Heat can make such a structure stable, which harmonic phonons can't show.", "The sums over the modes don't count as values, since they need every mode to be real. With every imaginary mode, which is 3.7% of all, taken as a real one of the same size, the sums over the zone give a mean frequency of 149 cm⁻¹, a zero-point energy of 27.7 meV per atom, and at 298 K an entropy of 38.0 and a heat capacity of 23.7 J/(K·mol of atoms). The lowest gap in the spectrum runs from 295 to 319 cm⁻¹."]}, "run_times": {"this_property": ["Our DFT code, r²SCAN+rVV10 single point, 145 runs: from 15 s (18 atoms, 96 k-points) to 2.4 min (36 atoms, 48 k-points) on 16 vCPUs, summing to 2.3 h.", "phonopy, phonon spectrum and thermal properties from given force constants (18 atoms): 3 s on 4 vCPUs (AMD EPYC).", "phonopy, phonon density of states from given force constants (18 atoms): 2 s on 4 vCPUs (AMD EPYC).", "phonopy, phonon dispersion from given force constants (18 atoms): 2 s on 4 vCPUs (AMD EPYC).", "Together these used 37 vCPU-hours."]}}